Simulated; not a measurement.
{"formula": "MgZr4Co5", "space_group": "P4/mmm", "property": "relaxed structure and formation energy", "method": {"name": "r²SCAN", "program": "dft", "known_error": "On magnetic metals in our tests, it missed measured formation enthalpies by 0.08 eV per atom and volumes by 2% on average. Its competing phases and elements may have used any of our builds. Put on one zero, their energies agreed within 0.13 meV per atom in nine of ten, but about one magnetic run in fifty ended in another state."}, "notes": ["A learned potential took the relaxation's first steps, and DFT finished it. No distortion of lower symmetry was looked for, except any that an order of spins or orbitals brings, so the crystal may be unstable against one.", "The hull is built from a list of measured and predicted phases of these elements, in the same method. Most of those were relaxed by a learned potential and then loosely by DFT, which in a few left the potential's cell as it was.", "In our tests the cohesive energies of 22 transition metals missed by 0.4 eV per atom on average, and a compound carries its elements' errors in proportion.", "The states at the Fermi level are averaged over about 0.1 eV.", "A label such as Zr1 counts that element's sites, in the structure's order.", "The formation energy is relative to hcp Mg, ω-Zr (lower in r²SCAN than its usual form) and ferromagnetic fcc Co (lower in r²SCAN than its usual form).", "Our list of phases has no other structure of this formula, so none was compared.", "r²SCAN puts the magnetic metals Cr, Fe and Co too low in energy beside many of their compounds, so one that has been made can seem unstable, most of all where that element is among its competing phases. In our tests, the formation energies of CoSb, Co₂P, Zr₂Co, HfCo₂, FeGe, FeSi and Cr₃Si lay about 0.1 to 0.2 eV per atom above measured ones, but those of Pt's alloys with Cr or Fe (CrPt₃, FePt, FePt₃ and Fe₃Pt) lay about as far below.", "r²SCAN can give a metal moments that are too large, or that the real one lacks, and can choose the wrong order."], "caution": "Some of these results are doubtful; see the notes after them.", "values": {"formation_energy_eV_per_atom": -0.229, "energy_above_hull_meV_per_atom": 36, "cohesive_energy_eV_per_atom": 5.04, "band_gap_eV": 0.0, "states_at_fermi_level_per_eV_per_atom": 0.52, "unenhanced_sommerfeld_coefficient_mJ_per_K2_per_mol_of_atoms": 1.24, "density_g_per_cm3": 7.04, "volume_Å3_per_atom": 16.14, "magnetic_order": "ferrimagnetic", "kind_of_order_is_decided_in_this_method": false, "net_moment_μB_per_formula_unit": 2.84, "dimensions_of_bonding": 3, "is_polar": false, "nearest_neighbours_Å": {"Zr–Co": 2.68, "Mg–Co": 2.77}, "neighbours": {"Mg": "8 Co at 2.77 Å, 2 Zr at 3.04 Å and 4 Mg at 3.20 Å", "Zr1": "8 Co (4 at 2.68 and 4 at 2.79 Å), 1 Mg at 3.04 Å and 5 Zr (4 at 3.20 and 1 at 3.23 Å)", "Zr2": "8 Co (4 at 2.77 and 4 at 2.78 Å) and 6 Zr (4 at 3.20, 1 at 3.22 and 1 at 3.23 Å)", "Co1": "8 Zr at 2.78 Å and 6 Co (4 at 3.20 and 2 at 3.21 Å)", "Co2": "4 Zr at 2.68 Å, 4 Mg at 2.77 Å and 6 Co (1 at 3.06, 4 at 3.20 and 1 at 3.21 Å)", "Co3": "8 Zr (4 at 2.77 and 4 at 2.79 Å) and 6 Co (1 at 3.06, 4 at 3.20 and 1 at 3.21 Å)"}, "lowest_mixture_of_other_formulas": [{"formula": "ZrCo", "space_group": "Pm-3m", "share_of_atoms": 0.729, "formation_energy_eV_per_atom": -0.318, "structure_is_from": "the Materials Project"}, {"formula": "Zr6Co23", "space_group": "Fm-3m", "share_of_atoms": 0.171, "formation_energy_eV_per_atom": -0.195, "structure_is_from": "the Materials Project"}, {"formula": "Mg", "share_of_atoms": 0.1}], "energy_above_that_mixture_meV_per_atom": 36}, "structure": {"cell": {"a": 3.199, "c": 15.77}, "sites": [["Mg", "1a", 0, 0, 0], ["Zr", "2g", 0, 0, 0.1928], ["Zr", "2g", 0, 0, 0.3979], ["Co", "1d", 0.5, 0.5, 0.5], ["Co", "2h", 0.5, 0.5, 0.1018], ["Co", "2h", 0.5, 0.5, 0.2962]], "relaxed_in": "r²SCAN", "before_relaxation": {"source": "a calculated one from the Alexandria database", "space_group": "P4/mmm", "cell": {"a": 3.185, "c": 15.67}, "sites": [["Mg", "1a", 0, 0, 0], ["Zr", "2g", 0, 0, 0.1918], ["Zr", "2g", 0, 0, 0.3975], ["Co", "1d", 0.5, 0.5, 0.5], ["Co", "2h", 0.5, 0.5, 0.1034], ["Co", "2h", 0.5, 0.5, 0.2963]]}}, "notes_on_the_results": {"notes": ["The magnetic order is undecided, since the lowest states are too close to rank with confidence.", "In its magnetic order, a distortion shifts atoms by up to 0.01 Å, which is averaged out in the structure that is given."]}, "run_times": {"relaxation_and_ground_state": ["The learned potential PET-OMat, first guess at the structure, which DFT may not use (10 atoms): 9 s on 4 vCPUs (AMD EPYC).", "r²SCAN single point, 15 runs (10 atoms): from 10 s (50 k-points, spin-polarised) to 56 s (512 k-points, spin-polarised) on 4 vCPUs (AMD EPYC), summing to 6.2 min.", "r²SCAN single point, 23 runs (20 atoms, spin-polarised): from 11 s (144 k-points, light settings) to 42 s (256 k-points) on 16 vCPUs (AMD EPYC), summing to 7.4 min.", "r²SCAN relaxation, 6 runs (spin-polarised): from 17 s (10 atoms, 288 k-points, 6 steps) to 46 s (20 atoms, 120 k-points, 6 steps) on 16 vCPUs (AMD EPYC), summing to 2.8 min.", "r²SCAN single point with band energies (10 atoms, 512 k-points, bands at 162 k-points, spin-polarised): 37 s on 16 vCPUs (AMD EPYC).", "Together these used 3.3 vCPU-hours."]}}